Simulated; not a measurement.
{"formula": "Ca2Fe2O5", "space_group": "Pbam", "property": "electric field gradients and quadrupole couplings", "method": {"name": "r²SCAN+U (U = 2.5 eV on Fe)", "program": "dft", "known_error": "In our tests on 74 crystals, none a known magnet or with a U, 83 quadrupole couplings lay typically 10% from the measured ones, but small ones can be far off, and in four salts with nearly degenerate d orbitals Fe's Mössbauer splittings were mostly 1.6 to 3 times too large."}, "notes": ["The gradients are for atoms at rest. Vzz is the tensor's principal value of largest size. A coupling is the size of eQVzz/h, for the isotope's tabulated quadrupole moment Q (Stone, IAEA, INDC(NDS)-0833, 2021). A site's number counts its element's sites in the structure's order.", "The gradients are those of the magnetic state, whose order, uneven filling of the orbitals or slight distortion can give a site a gradient or an asymmetry that the structure's symmetry forbids. Where it makes a site's atoms differ, the largest is given. An NQR line leaves out the hyperfine field of that order, which would split it.", "The remaining notes are on the crystal's structure and ground state.", "In our tests on oxides, the gap in r²SCAN with a U missed measured ones by 0.5 eV on average, and was about as often too wide as too narrow.", "r²SCAN+U can choose the wrong magnetic order, or give one to a crystal that really has none."], "caution": "Some of these results are doubtful; see the notes after them.", "structure": {"cell": {"a": 5.365, "b": 10.072, "c": 3.967}, "sites": [["Ca", "4g", 0.2233, 0.1167, 0], ["Fe", "4h", 0.2469, 0.3614, 0.5], ["O", "2b", 0, 0, 0.5], ["O", "4g", 0.2208, 0.3832, 0], ["O", "4h", 0.0982, 0.6939, 0.5]], "relaxed_in": "r²SCAN+U (U = 2.5 eV on Fe)", "starting_structure": "a calculated one from the Alexandria database"}, "values": {"sites": {"Ca": {"Vzz_1e21_V_per_m2": 3.21, "asymmetry": 0.32, "isotope": "43Ca", "quadrupole_coupling_size_MHz": 3.17, "highest_NQR_line_MHz": 0.672}, "Fe": {"Vzz_1e21_V_per_m2": 5.02, "asymmetry": 0.58}, "O1": {"Vzz_1e21_V_per_m2": 5.42, "asymmetry": 0.62, "Vzz_axis": "towards a neighbouring Fe", "isotope": "17O", "quadrupole_coupling_size_MHz": 3.36, "highest_NQR_line_MHz": 0.946}, "O2": {"Vzz_1e21_V_per_m2": 4.94, "asymmetry": 0.86, "Vzz_axis": "along c (towards a neighbouring Fe)", "isotope": "17O", "quadrupole_coupling_size_MHz": 3.06, "highest_NQR_line_MHz": 0.827}, "O3": {"Vzz_1e21_V_per_m2": 5.47, "asymmetry": 0.63, "Vzz_axis": "towards a neighbouring Fe", "isotope": "17O", "quadrupole_coupling_size_MHz": 3.38, "highest_NQR_line_MHz": 0.952}}}, "ground_state": {"method": "r²SCAN+U", "program": "dft", "energy_above_hull_meV_per_atom": 40, "magnetic_order": "antiferromagnetic"}, "notes_on_the_results": {"notes": ["By Löwdin's projections, O1's p orbital along the axis of Vzz holds 1.65 electrons, and the two across it 1.75 each on average; O2's p orbital along the axis of Vzz holds 1.65 electrons, and the two across it 1.75 each on average; O3's p orbital along the axis of Vzz holds 1.64 electrons, and the two across it 1.74 each on average. These counts move charge from anions to cations, so they compare only between sites with like neighbours, and to about 0.03 electron. In our tests an imbalance of under 0.2 electron followed the gradient poorly.", "Where the asymmetry is near 1, Vzz's sign and axis say little.", "The remaining notes are on the crystal's structure and ground state.", "The crystal lies 40 meV per atom above another structure of this formula, a measured one (COD 7229416) in space group Pnma."]}, "run_times": {"this_property": ["r²SCAN+U single point with electric field gradients (36 atoms, 96 k-points, spin-polarised): 26 s on 16 vCPUs (AMD EPYC).", "r²SCAN+U single point (36 atoms, 96 k-points, spin-polarised): 40 s on 16 vCPUs (AMD EPYC).", "Together these used 18 vCPU-minutes."]}}